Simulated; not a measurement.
{"formula": "Mg3Rh4Zn", "space_group": "R-3m", "property": "relaxed structure and formation energy", "method": {"name": "r²SCAN", "program": "dft", "known_error": "On alloys and other crystals with few anions or none in our tests, it missed measured formation enthalpies by 0.05 eV per atom and volumes by 1.5% on average. Its competing phases and elements may have used any of our builds. Put on one zero, their energies agreed within 0.13 meV per atom in nine of ten, but about one magnetic run in fifty ended in another state."}, "notes": ["A learned potential took the relaxation's first steps, and DFT finished it. No distortion of lower symmetry was looked for, except any that an order of spins or orbitals brings, so the crystal may be unstable against one.", "The hull is built from a list of measured and predicted phases of these elements, in the same method. Most of those were relaxed by a learned potential and then loosely by DFT, which in a few left the potential's cell as it was.", "In our tests the cohesive energies of 22 transition metals missed by 0.4 eV per atom on average, and a compound carries its elements' errors in proportion.", "The states at the Fermi level are averaged over about 0.1 eV.", "A label such as Mg1 counts that element's sites, in the structure's order.", "The formation energy is relative to hcp Mg, fcc Rh and hcp Zn.", "Our list of phases has no other structure of this formula, so none was compared."], "structure": {"cell": {"a": 4.326, "c": 21.216}, "sites": [["Mg", "3a", 0, 0, 0], ["Mg", "6c", 0, 0, 0.2502], ["Rh", "6c", 0, 0, 0.1272], ["Rh", "6c", 0, 0, 0.3771], ["Zn", "3b", 0, 0, 0.5]], "relaxed_in": "r²SCAN", "before_relaxation": {"source": "a calculated one from the Alexandria database", "space_group": "R-3m", "cell": {"a": 4.373, "c": 21.408}, "sites": [["Mg", "3a", 0, 0, 0], ["Mg", "6c", 0, 0, 0.2502], ["Rh", "6c", 0, 0, 0.127], ["Rh", "6c", 0, 0, 0.3769], ["Zn", "3b", 0, 0, 0.5]]}}, "values": {"formation_energy_eV_per_atom": -0.46, "energy_above_hull_meV_per_atom": 2, "cohesive_energy_eV_per_atom": 4.01, "band_gap_eV": 0.0, "states_at_fermi_level_per_eV_per_atom": 0.47, "unenhanced_sommerfeld_coefficient_mJ_per_K2_per_mol_of_atoms": 1.1, "density_g_per_cm3": 7.97, "volume_Å3_per_atom": 14.33, "magnetic_order": "none", "dimensions_of_bonding": 3, "is_polar": false, "nearest_neighbours_Å": {"Mg–Rh": 2.61, "Rh–Zn": 2.61}, "neighbours": {"Mg1": "8 Rh (6 at 2.66 and 2 at 2.70 Å) and 6 Mg at 3.06 Å", "Mg2": "8 Rh at 2.61 to 2.69 Å, 3 Mg at 3.06 Å and 3 Zn at 3.06 Å", "Rh1": "5 Mg (1 at 2.61, 3 at 2.67 and 1 at 2.70 Å), 3 Zn at 2.63 Å and 6 Rh (3 at 3.01 and 3 at 3.06 Å)", "Rh2": "1 Zn at 2.61 Å, 7 Mg (3 at 2.63, 3 at 2.66 and 1 at 2.69 Å) and 6 Rh (3 at 3.06 and 3 at 3.11 Å)", "Zn": "8 Rh (2 at 2.61 and 6 at 2.63 Å) and 6 Mg at 3.06 Å"}, "lowest_mixture_of_other_formulas": [{"formula": "Mg5Rh6Zn", "space_group": "Immm", "share_of_atoms": 0.75, "formation_energy_eV_per_atom": -0.464, "structure_is_from": "Alexandria"}, {"formula": "MgRh2Zn", "space_group": "P4/mmm", "share_of_atoms": 0.25, "formation_energy_eV_per_atom": -0.457, "structure_is_from": "OQMD"}], "energy_above_that_mixture_meV_per_atom": 2}, "notes_on_the_results": {"notes": ["The relaxed crystal is itself among the listed phases, one from Alexandria.", "No lower state came from starting with parallel or opposed spins."]}, "run_times": {"relaxation_and_ground_state": ["The learned potential PET-MAD, first guess at the structure, which DFT may not use (8 atoms): 10 s on 4 vCPUs (AMD EPYC).", "r²SCAN single point, 11 runs: from 9 s (8 atoms, 256 k-points, light settings) to 22 s (16 atoms, 128 k-points, spin-polarised, light settings) on 4 vCPUs (AMD EPYC), summing to 2.8 min.", "r²SCAN relaxation (8 atoms, 392 k-points, 4 steps): 8 s on 16 vCPUs (AMD EPYC).", "r²SCAN single point with band energies (8 atoms, 500 k-points, bands at 213 k-points): 7 s on 16 vCPUs (AMD EPYC).", "Together these used 16 vCPU-minutes."]}}